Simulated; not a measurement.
{"formula": "La2Au2Sn", "space_group": "Immm", "property": "Bader charges", "method": {"name": "r²SCAN, with Bader's analysis of the density", "program": "our DFT code", "known_error": "In our tests on over 100 crystals, our DFT code's and VASP's mean charges of an element differed by 0.01 e in the median, and by about 0.3 e at most, in perchlorates, where our DFT code's match a calculation with all the electrons."}, "notes": ["A Bader charge is not an oxidation state: in a salt it's usually smaller, and in an alloy it also counts how the atoms share the space.", "Our own script averages the atoms' charges, and gives any maximum of the density on a bond between two like atoms of a non-metal or metalloid to those atoms.", "Electrons between the atoms, as in an electride, count as an atom's unless the density has a maximum there.", "The values leave out spin–orbit coupling."], "structure": {"cell": {"a": 4.561, "b": 6.563, "c": 8.839}, "sites": [["La", "4i", 0, 0, 0.2942], ["Au", "4g", 0, 0.2858, 0], ["Sn", "2b", 0, 0.5, 0.5]], "relaxed_in": "r²SCAN", "starting_structure": "a calculated one from the Alexandria database"}, "values": {"mean_charges_e": {"La": 1.49, "Au": -1.21, "Sn": -0.54}, "mean_basin_volumes_Å3": {"La": 23.4, "Au": 27.7, "Sn": 30.0}}, "ground_state": {"method": "r²SCAN", "program": "our DFT code", "energy_above_hull_meV_per_atom": 52, "magnetic_order": "none"}, "notes_on_the_results": {"notes": ["The remaining notes are on the crystal's structure and ground state.", "Another structure of this formula, one built by analogy in space group P4/mbm, lies 44 meV per atom below the crystal."]}, "run_times": {"this_property": ["Our DFT code, r²SCAN single point with Bader charges (5 atoms, 720 k-points): 22 s on 4 vCPUs (Intel Xeon)."]}}